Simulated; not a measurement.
{"series": "Core levels after adsorption of TiI4 on the metals, nitrides and oxides that meet in selective deposition", "what_changes": "the surface", "about": "These values are gathered from the members' own records, and the series may have further members that aren't given here. A pair of members is compared in the methods that have both. The methods disagree on it if two put it in opposite orders, each by more than any stated margin, and it's otherwise too close to tell if one is within that margin. Signs are counted likewise. A percentage is null where the mean size is within the margin. Agreement between methods doesn't show that they're right.", "quantities": [{"quantity": "Ti 2p3/2 binding energy from the Fermi level, in eV", "methods_and_checks": ["Plane-wave PAW DFT in VASP 6.6.1, as the difference of total energies with and without a core hole, corrected on a surface for the hole's periodic images. Each functional takes the same structure, which r²SCAN+rVV10 in our DFT code relaxed, mostly from a learned potential's proposal. Each element's binding energies are tied to one measured line, so the functionals' agreement on their size shows little, and it's their changes between members that test them. The runs have a frozen core, and on our test molecules r²SCAN's 2p shifts of Al, Si, P and S were on average 6 to 7% larger than all-electron PySCF's, by up to 0.6 eV, and some metals' were off by as large a share or more. A small shift whose initial- and final-state parts nearly cancel can be off by a larger one. A member with unlike atoms of an element gives the sort that its note names. Unless the quantity names an element, that atom can be of another element from one member to the next, as the one that binds comes first. Outside metals each face has its own zero, its vacuum level, so a change of binding energy between faces includes that of their potentials, and spectra wouldn't show it as it stands. Members can differ in their site and coverage, and their own records have the known errors."], "members": [{"member": "bare Ru(0001)", "note": "The runs have no spin, and for such a Ti cases with and without spin compare poorly.", "RPBE": 454.26, "PBEsol": 454.25}, {"member": "Ru(0001), with a quarter layer of O in hcp hollows (2×2)", "note": "The runs have no spin, and for such a Ti cases with and without spin compare poorly.", "RPBE": 454.84, "PBEsol": 454.82}, {"member": "bare Mo(110)", "note": "The runs have no spin, and for such a Ti cases with and without spin compare poorly.", "RPBE": 453.88, "PBEsol": 453.89}]}, {"quantity": "shift from free TiI4's Ti bonded to 4 I, in eV", "methods_and_checks": ["Plane-wave PAW DFT in VASP 6.6.1, as the difference of total energies with and without a core hole, corrected on a surface for the hole's periodic images. Each functional takes the same structure, which r²SCAN+rVV10 in our DFT code relaxed, mostly from a learned potential's proposal. Each element's binding energies are tied to one measured line, so the functionals' agreement on their size shows little, and it's their changes between members that test them. The runs have a frozen core, and on our test molecules r²SCAN's 2p shifts of Al, Si, P and S were on average 6 to 7% larger than all-electron PySCF's, by up to 0.6 eV, and some metals' were off by as large a share or more. A small shift whose initial- and final-state parts nearly cancel can be off by a larger one. A member with unlike atoms of an element gives the sort that its note names. Unless the quantity names an element, that atom can be of another element from one member to the next, as the one that binds comes first. Outside metals each face has its own zero, its vacuum level, so a change of binding energy between faces includes that of their potentials, and spectra wouldn't show it as it stands. Members can differ in their site and coverage, and their own records have the known errors."], "members": [{"member": "bare Ru(0001)", "note": "The runs have no spin, and for such a Ti cases with and without spin compare poorly.", "RPBE": -3.65, "PBEsol": -3.39}, {"member": "Ru(0001), with a quarter layer of O in hcp hollows (2×2)", "note": "The runs have no spin, and for such a Ti cases with and without spin compare poorly.", "RPBE": -2.91, "PBEsol": -2.69}, {"member": "bare Mo(110)", "note": "The runs have no spin, and for such a Ti cases with and without spin compare poorly.", "RPBE": -4.45, "PBEsol": -4.18}, {"member": "β-Si₃N₄(0001) with 6.0 NH₂ and 6.0 NH per nm²", "note": "Its energy was slow to settle, probably as electrons drifted into a level that the hole pulls down, so every functional's value may include some or all of that transfer.", "r²SCAN": -3.04, "HSE06": -2.95, "PBEsol": -3.01}, {"member": "hydroxylated α-Al₂O₃(0001), with 15.3 bridging OH per nm²", "note": "Its energy was slow to settle, probably as electrons drifted into a level that the hole pulls down, so every functional's value may include some or all of that transfer.", "r²SCAN": -1.84, "HSE06": -1.81, "PBEsol": -1.84}, {"member": "hydroxylated monoclinic HfO₂(-111), with 2.3 terminal OH and 2.3 bridging OH per nm²", "note": "Its energy was slow to settle, probably as electrons drifted into a level that the hole pulls down, so every functional's value may include some or all of that transfer.", "HSE06": -0.83, "PBEsol": -0.98}, {"member": "amorphous SiO₂ with 4.1 OH per nm²", "note": "", "r²SCAN": -0.68, "HSE06": -0.61, "PBEsol": -0.76}, {"member": "α-cristobalite SiO₂(101) with 4.9 single silanols per nm²", "note": "", "r²SCAN": -0.49, "HSE06": -0.47, "PBEsol": -0.52}]}, {"quantity": "I 3d5/2 binding energy from the Fermi level, in eV", "methods_and_checks": ["Plane-wave PAW DFT in VASP 6.6.1, as the difference of total energies with and without a core hole, corrected on a surface for the hole's periodic images. Each functional takes the same structure, which r²SCAN+rVV10 in our DFT code relaxed, mostly from a learned potential's proposal. Each element's binding energies are tied to one measured line, so the functionals' agreement on their size shows little, and it's their changes between members that test them. The runs have a frozen core, and on our test molecules r²SCAN's 2p shifts of Al, Si, P and S were on average 6 to 7% larger than all-electron PySCF's, by up to 0.6 eV, and some metals' were off by as large a share or more. A small shift whose initial- and final-state parts nearly cancel can be off by a larger one. A member with unlike atoms of an element gives the sort that its note names. Unless the quantity names an element, that atom can be of another element from one member to the next, as the one that binds comes first. Outside metals each face has its own zero, its vacuum level, so a change of binding energy between faces includes that of their potentials, and spectra wouldn't show it as it stands. Members can differ in their site and coverage, and their own records have the known errors."], "members": [{"member": "bare Ru(0001)", "note": "", "r²SCAN": 620.1, "RPBE": 620.15, "PBEsol": 620.14}, {"member": "Ru(0001), with a quarter layer of O in hcp hollows (2×2)", "note": "", "r²SCAN": 619.92, "RPBE": 619.99, "PBEsol": 620.01}, {"member": "bare Mo(110)", "note": "", "r²SCAN": 620.39, "RPBE": 620.42, "PBEsol": 620.41}], "agreement": {"margin": 0.1, "all methods": {"on_each_member's_sign": {"agree": 3, "disagree": 0}, "on_each_pair's_order": {"agree": 3, "disagree": 0}}, "RPBE against r²SCAN": {"on_each_member's_sign": {"agree": 3, "disagree": 0}, "on_each_pair's_order": {"agree": 3, "disagree": 0}, "mean_difference": 0.05, "mean_absolute_difference_as_percent_of_the_mean_size": 0.0, "mean_absolute_difference_in_changes_between_members_as_percent_of_their_mean_size": 8.5}, "PBEsol against r²SCAN": {"on_each_member's_sign": {"agree": 3, "disagree": 0}, "on_each_pair's_order": {"agree": 3, "disagree": 0}, "mean_difference": 0.05, "mean_absolute_difference_as_percent_of_the_mean_size": 0.0, "mean_absolute_difference_in_changes_between_members_as_percent_of_their_mean_size": 14.9}}}, {"quantity": "shift from free TiI4's I bonded to Ti, in eV", "methods_and_checks": ["Plane-wave PAW DFT in VASP 6.6.1, as the difference of total energies with and without a core hole, corrected on a surface for the hole's periodic images. Each functional takes the same structure, which r²SCAN+rVV10 in our DFT code relaxed, mostly from a learned potential's proposal. Each element's binding energies are tied to one measured line, so the functionals' agreement on their size shows little, and it's their changes between members that test them. The runs have a frozen core, and on our test molecules r²SCAN's 2p shifts of Al, Si, P and S were on average 6 to 7% larger than all-electron PySCF's, by up to 0.6 eV, and some metals' were off by as large a share or more. A small shift whose initial- and final-state parts nearly cancel can be off by a larger one. A member with unlike atoms of an element gives the sort that its note names. Unless the quantity names an element, that atom can be of another element from one member to the next, as the one that binds comes first. Outside metals each face has its own zero, its vacuum level, so a change of binding energy between faces includes that of their potentials, and spectra wouldn't show it as it stands. Members can differ in their site and coverage, and their own records have the known errors."], "members": [{"member": "bare Ru(0001)", "note": "", "r²SCAN": -1.0, "RPBE": -1.06, "PBEsol": -0.85}, {"member": "Ru(0001), with a quarter layer of O in hcp hollows (2×2)", "note": "", "r²SCAN": -1.02, "RPBE": -1.06, "PBEsol": -0.86}, {"member": "bare Mo(110)", "note": "", "r²SCAN": -1.13, "RPBE": -1.21, "PBEsol": -1.02}, {"member": "β-Si₃N₄(0001) with 6.0 NH₂ and 6.0 NH per nm²", "note": "", "r²SCAN": -3.62, "HSE06": -3.62, "PBEsol": -3.56}, {"member": "hydroxylated α-Al₂O₃(0001), with 15.3 bridging OH per nm²", "note": "", "r²SCAN": -3.33, "HSE06": -3.34, "PBEsol": -3.25}, {"member": "hydroxylated monoclinic HfO₂(-111), with 2.3 terminal OH and 2.3 bridging OH per nm²", "note": "", "r²SCAN": -1.6, "HSE06": -1.58, "PBEsol": -1.59}, {"member": "amorphous SiO₂ with 4.1 OH per nm²", "note": "", "r²SCAN": -1.71, "HSE06": -1.71, "PBEsol": -1.72}, {"member": "α-cristobalite SiO₂(101) with 4.9 single silanols per nm²", "note": "", "r²SCAN": -1.03, "HSE06": -1.04, "PBEsol": -1.04}], "agreement": {"margin": 0.1, "all methods": {"on_each_member's_sign": {"agree": 8, "disagree": 0}, "on_each_pair's_order": {"agree": 24, "disagree": 0, "too_close_to_tell": 4}}, "PBEsol against r²SCAN": {"on_each_member's_sign": {"agree": 8, "disagree": 0}, "on_each_pair's_order": {"agree": 24, "disagree": 0, "too_close_to_tell": 4}, "mean_difference": 0.0688, "mean_absolute_difference_as_percent_of_the_mean_size": 4.1, "mean_absolute_difference_in_changes_between_members_as_percent_of_their_mean_size": 7.1}, "HSE06 against r²SCAN": {"on_each_member's_sign": {"agree": 5, "disagree": 0}, "on_each_pair's_order": {"agree": 10, "disagree": 0}, "mean_difference": 0.0, "mean_absolute_difference_as_percent_of_the_mean_size": 0.4, "mean_absolute_difference_in_changes_between_members_as_percent_of_their_mean_size": 1.0}, "RPBE against r²SCAN": {"on_each_member's_sign": {"agree": 3, "disagree": 0}, "on_each_pair's_order": {"agree": 2, "disagree": 0, "too_close_to_tell": 1}, "mean_difference": -0.06, "mean_absolute_difference_as_percent_of_the_mean_size": 5.7, "mean_absolute_difference_in_changes_between_members_as_percent_of_their_mean_size": null}}}, {"quantity": "shift from the substrate's own line, of a surface atom that the species has changed, in eV", "methods_and_checks": ["Plane-wave PAW DFT in VASP 6.6.1, as the difference of total energies with and without a core hole, corrected on a surface for the hole's periodic images. Each functional takes the same structure, which r²SCAN+rVV10 in our DFT code relaxed, mostly from a learned potential's proposal. Each element's binding energies are tied to one measured line, so the functionals' agreement on their size shows little, and it's their changes between members that test them. The runs have a frozen core, and on our test molecules r²SCAN's 2p shifts of Al, Si, P and S were on average 6 to 7% larger than all-electron PySCF's, by up to 0.6 eV, and some metals' were off by as large a share or more. A small shift whose initial- and final-state parts nearly cancel can be off by a larger one. A member with unlike atoms of an element gives the sort that its note names. Unless the quantity names an element, that atom can be of another element from one member to the next, as the one that binds comes first. Outside metals each face has its own zero, its vacuum level, so a change of binding energy between faces includes that of their potentials, and spectra wouldn't show it as it stands. Members can differ in their site and coverage, and their own records have the known errors."], "members": [{"member": "bare Ru(0001)", "note": "3d5/2 of surface Ru bonded to 9 Ru, and to Ti of the species; its own record has a doubt; its sort is unchecked against measurements", "r²SCAN": -0.34, "RPBE": -0.34, "PBEsol": -0.35}, {"member": "Ru(0001), with a quarter layer of O in hcp hollows (2×2)", "note": "3d5/2 of surface Ru bonded to 9 Ru, and to I of the species; its own record has a doubt; its sort is unchecked against measurements", "r²SCAN": -0.44, "RPBE": -0.4, "PBEsol": -0.38}, {"member": "bare Mo(110)", "note": "3d5/2 of surface Mo bonded to 10 Mo, and to Ti and I of the species; the mean of 2 at -0.41 and 2 at -0.11 in r²SCAN; its own record has a doubt; its sort is unchecked against measurements", "r²SCAN": -0.26, "RPBE": -0.26, "PBEsol": -0.25}, {"member": "β-Si₃N₄(0001) with 6.0 NH₂ and 6.0 NH per nm²", "note": "1s of surface N bonded to H and Si, and to Ti of the species; its sort is unchecked against measurements", "r²SCAN": 0.43, "HSE06": 0.48, "PBEsol": 0.39}, {"member": "hydroxylated α-Al₂O₃(0001), with 15.3 bridging OH per nm²", "note": "1s of surface O bonded to H and 2 Al, and to Ti of the species; its sort is unchecked against measurements", "r²SCAN": 1.72, "HSE06": 1.77, "PBEsol": 1.59}, {"member": "hydroxylated monoclinic HfO₂(-111), with 2.3 terminal OH and 2.3 bridging OH per nm²", "note": "4f7/2 of surface Hf bonded to 6 O, and to I of the species; its sort is unchecked against measurements", "r²SCAN": 0.15, "HSE06": 0.18, "PBEsol": 0.12}, {"member": "amorphous SiO₂ with 4.1 OH per nm²", "note": "1s of surface O bonded to H and Si, and to Ti of the species; its sort is unchecked against measurements", "r²SCAN": 0.13, "HSE06": 0.19, "PBEsol": 0.08}, {"member": "α-cristobalite SiO₂(101) with 4.9 single silanols per nm²", "note": "1s of surface O bonded to H and Si, and to Ti of the species; its sort is unchecked against measurements", "r²SCAN": 0.85, "HSE06": 0.9, "PBEsol": 0.77}], "agreement": {"margin": 0.1, "all methods": {"on_each_member's_sign": {"agree": 7, "disagree": 0, "too_close_to_tell": 1}, "on_each_pair's_order": {"agree": 25, "disagree": 0, "too_close_to_tell": 3}}, "PBEsol against r²SCAN": {"on_each_member's_sign": {"agree": 7, "disagree": 0, "too_close_to_tell": 1}, "on_each_pair's_order": {"agree": 25, "disagree": 0, "too_close_to_tell": 3}, "mean_difference": -0.0337, "mean_absolute_difference_as_percent_of_the_mean_size": 9.5, "mean_absolute_difference_in_changes_between_members_as_percent_of_their_mean_size": 8.2}, "HSE06 against r²SCAN": {"on_each_member's_sign": {"agree": 5, "disagree": 0}, "on_each_pair's_order": {"agree": 9, "disagree": 0, "too_close_to_tell": 1}, "mean_difference": 0.048, "mean_absolute_difference_as_percent_of_the_mean_size": 7.3, "mean_absolute_difference_in_changes_between_members_as_percent_of_their_mean_size": 1.5}, "RPBE against r²SCAN": {"on_each_member's_sign": {"agree": 3, "disagree": 0}, "on_each_pair's_order": {"agree": 1, "disagree": 0, "too_close_to_tell": 2}, "mean_difference": 0.0133, "mean_absolute_difference_as_percent_of_the_mean_size": 3.8, "mean_absolute_difference_in_changes_between_members_as_percent_of_their_mean_size": 22.2}}}, {"quantity": "Ti 2p3/2 binding energy from the clean face's vacuum level, in eV", "methods_and_checks": ["Plane-wave PAW DFT in VASP 6.6.1, as the difference of total energies with and without a core hole, corrected on a surface for the hole's periodic images. Each functional takes the same structure, which r²SCAN+rVV10 in our DFT code relaxed, mostly from a learned potential's proposal. Each element's binding energies are tied to one measured line, so the functionals' agreement on their size shows little, and it's their changes between members that test them. The runs have a frozen core, and on our test molecules r²SCAN's 2p shifts of Al, Si, P and S were on average 6 to 7% larger than all-electron PySCF's, by up to 0.6 eV, and some metals' were off by as large a share or more. A small shift whose initial- and final-state parts nearly cancel can be off by a larger one. A member with unlike atoms of an element gives the sort that its note names. Unless the quantity names an element, that atom can be of another element from one member to the next, as the one that binds comes first. Outside metals each face has its own zero, its vacuum level, so a change of binding energy between faces includes that of their potentials, and spectra wouldn't show it as it stands. Members can differ in their site and coverage, and their own records have the known errors."], "members": [{"member": "β-Si₃N₄(0001) with 6.0 NH₂ and 6.0 NH per nm²", "note": "Its energy was slow to settle, probably as electrons drifted into a level that the hole pulls down, so every functional's value may include some or all of that transfer.", "r²SCAN": 460.11, "HSE06": 460.13, "PBEsol": 459.81}, {"member": "hydroxylated α-Al₂O₃(0001), with 15.3 bridging OH per nm²", "note": "Its energy was slow to settle, probably as electrons drifted into a level that the hole pulls down, so every functional's value may include some or all of that transfer.", "r²SCAN": 461.3, "HSE06": 461.27, "PBEsol": 460.97}, {"member": "hydroxylated monoclinic HfO₂(-111), with 2.3 terminal OH and 2.3 bridging OH per nm²", "note": "Its energy was slow to settle, probably as electrons drifted into a level that the hole pulls down, so every functional's value may include some or all of that transfer.", "HSE06": 462.25, "PBEsol": 461.83}, {"member": "amorphous SiO₂ with 4.1 OH per nm²", "note": "", "r²SCAN": 462.46, "HSE06": 462.47, "PBEsol": 462.06}, {"member": "α-cristobalite SiO₂(101) with 4.9 single silanols per nm²", "note": "", "r²SCAN": 462.66, "HSE06": 462.61, "PBEsol": 462.3}]}, {"quantity": "I 3d5/2 binding energy from the clean face's vacuum level, in eV", "methods_and_checks": ["Plane-wave PAW DFT in VASP 6.6.1, as the difference of total energies with and without a core hole, corrected on a surface for the hole's periodic images. Each functional takes the same structure, which r²SCAN+rVV10 in our DFT code relaxed, mostly from a learned potential's proposal. Each element's binding energies are tied to one measured line, so the functionals' agreement on their size shows little, and it's their changes between members that test them. The runs have a frozen core, and on our test molecules r²SCAN's 2p shifts of Al, Si, P and S were on average 6 to 7% larger than all-electron PySCF's, by up to 0.6 eV, and some metals' were off by as large a share or more. A small shift whose initial- and final-state parts nearly cancel can be off by a larger one. A member with unlike atoms of an element gives the sort that its note names. Unless the quantity names an element, that atom can be of another element from one member to the next, as the one that binds comes first. Outside metals each face has its own zero, its vacuum level, so a change of binding energy between faces includes that of their potentials, and spectra wouldn't show it as it stands. Members can differ in their site and coverage, and their own records have the known errors."], "members": [{"member": "β-Si₃N₄(0001) with 6.0 NH₂ and 6.0 NH per nm²", "note": "", "r²SCAN": 622.53, "HSE06": 622.58, "PBEsol": 622.62}, {"member": "hydroxylated α-Al₂O₃(0001), with 15.3 bridging OH per nm²", "note": "", "r²SCAN": 622.82, "HSE06": 622.86, "PBEsol": 622.93}, {"member": "hydroxylated monoclinic HfO₂(-111), with 2.3 terminal OH and 2.3 bridging OH per nm²", "note": "", "r²SCAN": 624.55, "HSE06": 624.62, "PBEsol": 624.58}, {"member": "amorphous SiO₂ with 4.1 OH per nm²", "note": "", "r²SCAN": 624.44, "HSE06": 624.49, "PBEsol": 624.45}, {"member": "α-cristobalite SiO₂(101) with 4.9 single silanols per nm²", "note": "", "r²SCAN": 625.12, "HSE06": 625.16, "PBEsol": 625.13}], "agreement": {"margin": 0.1, "all methods": {"on_each_member's_sign": {"agree": 5, "disagree": 0}, "on_each_pair's_order": {"agree": 10, "disagree": 0}}, "HSE06 against r²SCAN": {"on_each_member's_sign": {"agree": 5, "disagree": 0}, "on_each_pair's_order": {"agree": 10, "disagree": 0}, "mean_difference": 0.05, "mean_absolute_difference_as_percent_of_the_mean_size": 0.0, "mean_absolute_difference_in_changes_between_members_as_percent_of_their_mean_size": 1.0}, "PBEsol against r²SCAN": {"on_each_member's_sign": {"agree": 5, "disagree": 0}, "on_each_pair's_order": {"agree": 10, "disagree": 0}, "mean_difference": 0.05, "mean_absolute_difference_as_percent_of_the_mean_size": 0.0, "mean_absolute_difference_in_changes_between_members_as_percent_of_their_mean_size": 4.1}}}]}